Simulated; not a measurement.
{"formula": "C12H17NO3", "space_group": "P-1", "property": "effective masses", "method": {"name": "r²SCAN+rVV10 without spin–orbit coupling or phonons, as the bare bands' conductivity masses, averaged over each edge's carriers at 300 K", "program": "The DFT code and BoltzTraP2 26.3.1"}, "notes": ["A carrier's mass is the harmonic mean over directions.", "The distance to the next band is the least at one k-point, among the states within 0.1 eV of the edge.", "A density-of-states mass gives the effective density of states at 300 K, and can lie under the conductivity mass where a band isn't parabolic.", "Values are capped at 50 mₑ. A heavier mass is only rough, and the interpolation's noise can make it far too light.", "Coordinates of k are in the reciprocal axes of the conventional cell.", "The remaining notes are on the crystal's structure and ground state.", "In a crystal of molecules, the gap in r²SCAN+rVV10 was typically 35 to 45% narrower than by G₀W₀ in our tests."], "caution": "Some of these results are doubtful; see the notes after them.", "structure": {"cell": {"a": 6.81, "b": 9.181, "c": 9.68, "alpha": 78.93, "beta": 89.15, "gamma": 75.39}, "sites": [["C", "2i", 0.0633, 0.1395, 0.2889], ["C", "2i", 0.093, 0.5519, 0.8344], ["C", "2i", 0.0914, 0.7924, 0.1501], ["C", "2i", 0.1156, 0.3877, 0.1833], ["C", "2i", 0.1449, 0.799, 0.733], ["C", "2i", 0.1506, 0.9762, 0.3613], ["C", "2i", 0.1946, 0.2344, 0.2459], ["C", "2i", 0.2245, 0.645, 0.7931], ["C", "2i", 0.257, 0.8787, 0.1418], ["C", "2i", 0.2915, 0.3997, 0.5099], ["C", "2i", 0.3923, 0.2437, 0.5913], ["C", "2i", 0.4453, 0.8011, 0.0719], ["H", "2i", 0.0538, 0.1401, 0.8204], ["H", "2i", 0.0337, 0.9124, 0.3799], ["H", "2i", 0.0702, 0.7638, 0.0477], ["H", "2i", 0.1518, 0.4321, 0.8826], ["H", "2i", 0.1443, 0.3986, 0.4691], ["H", "2i", 0.1973, 0.9953, 0.0811], ["H", "2i", 0.1346, 0.6855, 0.2278], ["H", "2i", 0.2199, 0.4582, 0.1492], ["H", "2i", 0.2202, 0.9749, 0.4629], ["H", "2i", 0.246, 0.8727, 0.7018], ["H", "2i", 0.3854, 0.4321, 0.4228], ["H", "2i", 0.3875, 0.6003, 0.8087], ["H", "2i", 0.2739, 0.4843, 0.5776], ["H", "2i", 0.4121, 0.8065, 0.9611], ["H", "2i", 0.4322, 0.068, 0.2824], ["H", "2i", 0.5017, 0.3197, 0.8778], ["H", "2i", 0.432, 0.1432, 0.9206], ["O", "2i", 0.3199, 0.1346, 0.6156], ["O", "2i", 0.3982, 0.1816, 0.2669], ["O", "2i", 0.4184, 0.7588, 0.3636], ["N", "2i", 0.3175, 0.9063, 0.2784]], "relaxed_in": "r²SCAN+rVV10", "starting_structure": "a measured one from the Crystallography Open Database"}, "values": {"electron_mass_mₑ": 2.7, "electron_masses_by_direction_mₑ": {"at 2° from [01−1]": 1.1, "at 16° from [111]": 8.0, "at 26° from [1−1−1]": 14}, "electron_density_of_states_mass_mₑ": 5.1, "effective_density_of_conduction_states_at_300_K_per_cm3": 2.9e+20, "conduction_bottom_at": "near k = (0.24, 0.44, −0.03)", "distance_to_the_next_conduction_band_eV": 0.17, "hole_mass_mₑ": 17, "hole_masses_by_direction_mₑ": {"at 7° from the normal to the bc plane": 8.6, "at 16° from the normal to the ab plane": 22, "at 17° from b": "over 50"}, "hole_density_of_states_mass_mₑ": 12, "effective_density_of_valence_states_at_300_K_per_cm3": 9.9e+20, "valence_top_at": "zone-boundary point k = (0.5, 0.5, 0)", "distance_to_the_next_valence_band_eV": 0.0}, "ground_state": {"method": "r²SCAN+rVV10", "program": "dft", "energy_above_hull_meV_per_atom": 190, "magnetic_order": "none"}, "notes_on_the_results": {"notes": ["Holes, whose edge lies at the zone-boundary point k = (0.5, 0.5, 0): 8.60 mₑ at 7° from the normal to the bc plane, 21.8 at 16° from the normal to the ab plane and 53 at 17° from b, with a harmonic mean of 16.6. Their density-of-states mass, with all bands and valleys, is 11.6 mₑ. At the edge's own wavevector, the next band lies 0.08 eV lower. Among the states within 0.1 eV of the edge, that vertical distance falls to zero.", "The remaining notes are on the crystal's structure and ground state.", "Its volume ends 10% smaller than in the measured structure from which it began. The calculation leaves out thermal and zero-point expansion."], "on_the_method": {"known_error": "We have no test on crystals of molecules or on bands as narrow as its holes', whose masses depend strongly on the functional, and whose real carriers often hop as small polarons."}}, "run_times": {"this_property": ["r²SCAN+rVV10 single point with band energies, 6 runs (66 atoms, 24 k-points): from 10 s (bands at 1 k-point) to 80 s (bands at 320 k-points) on 16 vCPUs (Intel Xeon), summing to 4.9 min.", "BoltzTraP2, band interpolation and Boltzmann transport (66 atoms, 5 bands, 566 irreducible k-points): 5 s on 4 vCPUs (AMD EPYC).", "Together these used 79 vCPU-minutes."]}}